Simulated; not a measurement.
{"formula": "Tl3TaS4", "space_group": "I-43m", "property": "infrared spectrum", "method": {"name": "r²SCAN+rVV10, from the harmonic vibrations at Γ and the Born charges, with the response to a field in r²SCAN", "program": "dft", "known_error": "In our tests of r²SCAN on 200 measured infrared and Raman lines of 41 crystals, half of the frequencies were within 1.6% and nine in ten within 7%, soft ones worst, but no intensity was compared with a measurement."}, "notes": ["By symmetry, the optical modes are A1 + E, seen in Raman spectra alone; 4T2, seen in both Raman and infrared spectra; and 2T1, seen in neither.", "Only a few kinds of bond are examined in naming a mode's motion, so it may also stretch others.", "The lines are at their harmonic, transverse frequencies. Stability away from Γ wasn't calculated. Intensities are areas, averaged over directions and for a mole of the formula as it's written. A relative one has the largest as 100, and is null where symmetry forbids the line. Only the main shares of the kinetic energy are given.", "The values leave out spin–orbit coupling.", "The remaining notes are on the crystal's structure and ground state.", "The gap in r²SCAN+rVV10 is typically 20 to 30% too narrow, by our tests.", "With spin–orbit coupling a gap in r²SCAN+rVV10 is usually too narrow, so it needn't be nearer the real one than the gap without."], "structure": {"cell": {"a": 7.652}, "sites": [["Tl", "6b", 0, 0.5, 0.5], ["Ta", "2a", 0, 0, 0], ["S", "8c", 0.1718, 0.1718, 0.1718]], "relaxed_in": "r²SCAN+rVV10", "starting_structure": "a measured one from the Crystallography Open Database"}, "values": {"infrared_active_lines": 4, "strongest_line_cm-1": 400, "its_intensity_km_per_mol": 1231, "total_intensity_km_per_mol": 2126, "highest_polar_longitudinal_frequency_cm-1": 419, "lines": [{"frequency_cm-1": 29, "symmetry": "T2", "relative_intensity": 0, "raman_active": true, "kinetic_energy": "Tl 86%"}, {"frequency_cm-1": 34, "symmetry": "T1", "relative_intensity": null, "raman_active": false, "kinetic_energy": "Tl 91%"}, {"frequency_cm-1": 69, "symmetry": "T2", "relative_intensity": 45, "raman_active": true, "kinetic_energy": "Tl 46%, Ta 35%, S 19%"}, {"frequency_cm-1": 124, "symmetry": "T1", "relative_intensity": null, "raman_active": false, "kinetic_energy": "S 91%", "motion": "turns TaS₄ groups"}, {"frequency_cm-1": 162, "symmetry": "T2", "relative_intensity": 28, "raman_active": true, "kinetic_energy": "S 86%", "motion": "bends TaS₄ groups"}, {"frequency_cm-1": 165, "symmetry": "E", "relative_intensity": null, "raman_active": true, "kinetic_energy": "S 100%", "motion": "bends TaS₄ groups"}, {"frequency_cm-1": 400, "symmetry": "T2", "relative_intensity": 100, "raman_active": true, "kinetic_energy": "S 78%, Ta 22%", "motion": "stretches Ta–S antisymmetrically"}, {"frequency_cm-1": 428, "symmetry": "A1", "relative_intensity": null, "raman_active": true, "kinetic_energy": "S 100%", "motion": "stretches Ta–S symmetrically"}]}, "ground_state": {"method": "r²SCAN+rVV10", "program": "dft", "energy_above_hull_meV_per_atom": 0, "magnetic_order": "none"}, "notes_on_the_results": {"notes": ["The Born charges, as means over directions and each element's atoms, are 2.10 for Tl, 2.15 for Ta and −2.11 for S. A line's dipole needn't follow from the mean Born charges, since their principal values run from 1.32 to 3.66 for Tl and from −3.10 to −1.62 for S. A flat surface's strongest phonon polariton, at which the permittivity is −1, lies at 416 cm⁻¹."]}, "run_times": {"this_property": ["r²SCAN+rVV10 finite-difference Γ-point phonons with their ground state (8 atoms, 4×4×4 k-mesh): 21 s on 16 vCPUs (AMD EPYC).", "r²SCAN DFPT permittivity and Born charges with their ground state (8 atoms, 4×4×4 k-mesh, further k-points of its own for the field's response): 15 s on 4 vCPUs (AMD EPYC).", "Together these used 6.6 vCPU-minutes."]}}